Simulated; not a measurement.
{"material": "Pnma GeSe(001) on F-43m SiGe(110)", "family": "junctions of semiconductors and insulators", "design": {"substrate": "SiGe", "film": "GeSe", "fit": 1}, "method": "One abrupt interface between two stoichiometric slabs in vacuum, at 0 K, with the film strained to the substrate. Indices are on the axes of each space group's standard setting. Each crystal was relaxed beforehand in r²SCAN+rVV10 in VASP. The learned potential PET-MAD ranked its faces and endings, and with D3 chose the arrangement, and but for magnetic metals and some other magnets set the film's thinning and inner displacements and each slab's far face, which DFT holds as they are. r²SCAN+rVV10 in our DFT code (PAW, 480 eV, dipole correction) relaxed up to 6 Å on each side of the interface, and the same atoms of each slab alone, for up to three pairs of endings. The values are those of the pair with the highest work of separation less the cost of its two cuts, which is the potential's less what the bare slabs gain in DFT. Band edges are those of the unstrained bulk crystals in HSE06, plus any spin–orbit shift from r²SCAN in VASP, lined up by the atoms' potentials in each slab's middle, and followed to the interface along any field there.", "check_against_measurements": {"summary": "The valence offsets were compared with published measurements on 103 pairs, whatever face was measured, and the conduction offsets on 40, many of them derived from measured gaps. They were 0.91 and 0.93 eV off (root mean square). Half of the valence offsets were within 0.38 eV, but 19 missed by over 1 eV, and the worst by 3.9 eV. Sorted afterwards, those with a face that is said to be made neutral by a partly filled plane, or with a warning of a field, did no better than predicting no change, and those with a gap of over 6 eV were about 1.2 eV off. The work and the dipole are unchecked. About a fifth of the library was added after this comparison: most of its magnets, ordered alloys and semimetals, every crystal of over 24 atoms, and those with Pr, Nd or a noble gas.", "properties": {"valence offset": {"bar": "missed, with a mean error in a change of 0.92 eV, against a bar of 0.35 and 1.76 for predicting no change", "least_change_taken_as_resolved": "0.95 eV"}, "conduction offset": {"bar": "missed, with a mean error in a change of 0.70 eV, against a bar of 0.35 and 1.42 for predicting no change", "least_change_taken_as_resolved": "0.95 eV"}}}, "known_limit": "Our DFT code often warns that a k-mesh, which is shifted off Γ, lacks the crystal's symmetry. For 107 bulk crystals with that warning, the HSE06 gaps were within 0.1 eV of VASP's. Its effect on the slabs is untested.", "warnings": ["Nothing tests how far the two crystals would react in time, or whether this interface could be grown. Other faces, endings or oxygen contents can give very different values."], "caution": "Some of these results are doubtful; see the notes after them.", "substrate": {"formula": "SiGe", "space_group": "F-43m", "lattice_lengths_A": [5.53, 5.53, 5.53], "face": "(110)", "cells_in_the_ending": 1, "outer_planes_before_relaxing": "SiGe, SiGe at 2.0 Å", "on_the_relaxed_bare_face": "each element's outermost atom lies at a depth of 0.0 Å for Ge and 0.8 Å for Si", "hse06_gap_eV": 1.01, "r2scan_rvv10_gap_without_spin_orbit_coupling_eV": 0.72, "spin_orbit_coupling_included": true, "bare_ionisation_energy_eV": 5.11, "bare_electron_affinity_eV": 4.1}, "film": {"formula": "GeSe", "space_group": "Pnma", "lattice_lengths_A": [10.904, 3.785, 4.571], "face": "(001)", "cells_in_the_ending": 1, "outer_planes_before_relaxing": "Ge, Se₂ at 1.8 Å, Ge at 2.3 Å", "on_the_relaxed_bare_face": "each element's outermost atom lies at a depth of 0.0 Å for Ge and 1.2 Å for Se", "note": "The lattice lengths are the unstrained crystal's, and the bare levels the strained film's.", "hse06_gap_eV": 1.33, "r2scan_rvv10_gap_without_spin_orbit_coupling_eV": 1.04, "spin_orbit_coupling_included": true, "bare_ionisation_energy_eV": 4.83, "bare_electron_affinity_eV": 3.5}, "fit": "1 cell of GeSe(001) on 2 of SiGe(110), with [010] along [1-10], in 43.3 Å² and 92 atoms; the film is strained by +3.3% and +1.4% in the plane and −3.4% along its normal", "values": {"valence_offset_eV": -0.31, "conduction_offset_eV": 0.02, "work_of_separation_J_per_m2": 1.18, "shortest_distance_across_A": 2.34, "interface_dipole_eV": -0.58, "alignment": "between types I and II, as the two conduction edges are nearly level"}, "standard_errors": {}, "definitions": {"valence_offset_eV": "The film's valence edge less the substrate's.", "conduction_offset_eV": "The film's conduction edge less the substrate's.", "work_of_separation_J_per_m2": "The energy to part the interface into two relaxed slabs, with the film still strained.", "shortest_distance_across_A": "The shortest distance between an atom of the substrate and one of the film.", "interface_dipole_eV": "How far joining raises the film's levels against the substrate's, from where a common vacuum level puts them."}, "search": ["the learned potential PET-MAD, with D3's dispersion, relaxed 32 placings, and has a work of separation of 1.15 J/m² for this one", "SiGe ends, before relaxing and in one cell of its face, in SiGe, SiGe at 2.0 Å", "GeSe ends, before relaxing and in one cell of its face, in Ge, Se₂ at 1.8 Å, Ge at 2.3 Å", "the far face of SiGe, away from the interface, is capped with hydrogen, which the count of atoms includes"], "other_endings": [], "bonding": "shortest distance across 2.34 Å (Se–Si, the film's atom first); contacts within 1.17 times their covalent radii and 0.7 Å of both atoms' shortest: Se–Si 2.3 per nm² at 2.34 Å, Ge–Si 2.3 per nm² at 2.49 Å, Ge–Ge 2.3 per nm² at 2.56 Å", "structure": {"cell_A": [[3.911, 0.0, 0.0], [0.0, 11.061, 0.0], [0.0, 0.0, 60.48]], "symbols": "Ge Si Ge Si Ge Si Ge Si Ge Si Ge Si Ge Si Ge Si Ge Si Ge Si Ge Si Ge Si H H Ge Si Ge Si Ge Si Ge Si Ge Si Ge Si Ge Si Ge Si Ge Si Ge Si Ge Si Ge Si H H Ge Se Se Ge Ge Se Se Ge Ge Se Se Ge Ge Se Se Ge Ge Se Se Ge Ge Se Se Ge Ge Se Se Ge Ge Se Se Ge Ge Se Se Ge Ge Se Se Ge", "substrate_atoms": 52, "positions_from_the_learned_potential_A": [[1.96, 2.75, 8.23], [0.01, 1.4, 8.21], [0.01, 0.0, 10.15], [1.96, 4.15, 10.15], [1.96, 2.77, 12.1], [0.0, 1.38, 12.1], [0.0, 0.0, 14.06], [1.96, 4.15, 14.06], [1.96, 2.77, 16.01], [0.0, 1.38, 16.01], [0.0, 5.53, 17.97], [1.96, 4.15, 17.97], [1.96, 2.77, 19.92], [0.0, 1.38, 19.92], [0.0, 0.0, 21.88], [1.96, 4.15, 21.88], [1.96, 2.77, 23.83], [0.0, 1.38, 23.83], [3.91, 0.07, 25.85], [1.95, 4.07, 25.83], [1.95, 2.77, 27.89], [3.9, 1.36, 27.94], [3.9, 10.77, 29.76], [1.95, 4.45, 29.62], [1.96, 3.64, 6.98], [0.01, 0.52, 7.01], [1.96, 8.28, 8.23], [0.01, 6.93, 8.21], [0.01, 5.53, 10.15], [1.96, 9.68, 10.15], [1.96, 8.3, 12.1], [0.0, 6.91, 12.1], [0.0, 5.53, 14.06], [1.96, 9.68, 14.06], [1.96, 8.3, 16.01], [0.0, 6.91, 16.01], [0.0, 11.06, 17.97], [1.96, 9.68, 17.97], [1.96, 8.3, 19.92], [0.0, 6.91, 19.92], [0.0, 5.53, 21.88], [1.96, 9.68, 21.88], [1.96, 8.3, 23.83], [0.0, 6.91, 23.83], [3.91, 5.46, 25.75], [1.95, 9.76, 25.74], [1.95, 8.29, 27.57], [3.91, 6.93, 27.6], [3.9, 5.85, 29.69], [1.94, 9.39, 29.67], [1.96, 9.17, 6.98], [0.01, 6.05, 7.01], [1.94, 2.97, 53.5], [3.9, 3.96, 52.15], [1.94, 0.76, 52.28], [3.9, 6.51, 51.73], [3.89, 1.05, 50.61], [1.94, 6.28, 50.08], [3.89, 9.63, 50.07], [1.94, 3.75, 49.47], [1.93, 9.39, 48.39], [3.9, 4.06, 47.81], [1.94, 0.8, 47.76], [3.9, 6.55, 47.29], [3.9, 1.02, 46.07], [1.95, 6.33, 45.6], [3.89, 9.59, 45.55], [1.94, 3.84, 45.08], [1.93, 9.38, 43.86], [3.9, 4.06, 43.4], [1.94, 0.8, 43.34], [3.9, 6.55, 42.87], [3.9, 1.02, 41.65], [1.95, 6.33, 41.18], [3.89, 9.59, 41.13], [1.94, 3.84, 40.67], [1.93, 9.38, 39.44], [3.9, 4.06, 38.98], [1.94, 0.8, 38.93], [3.9, 6.55, 38.46], [3.9, 1.02, 37.24], [1.95, 6.33, 36.76], [3.9, 9.61, 36.68], [1.94, 3.81, 36.39], [1.94, 9.05, 35.09], [3.9, 3.54, 34.76], [1.95, 0.46, 33.72], [3.9, 4.88, 32.62], [3.9, 10.83, 32.32], [1.95, 3.38, 31.69], [3.9, 8.44, 32.78], [1.93, 7.48, 31.28]], "relaxed_positions_A": [[1.96, 2.75, 8.23], [0.01, 1.4, 8.21], [0.01, 0.0, 10.15], [1.96, 4.15, 10.15], [1.96, 2.77, 12.1], [0.0, 1.38, 12.1], [0.0, 0.0, 14.06], [1.96, 4.15, 14.06], [1.96, 2.77, 16.01], [0.0, 1.38, 16.01], [0.0, 5.53, 17.97], [1.96, 4.15, 17.97], [1.96, 2.77, 19.92], [0.0, 1.38, 19.92], [0.0, 0.0, 21.88], [1.96, 4.15, 21.88], [1.96, 2.77, 23.83], [0.0, 1.38, 23.83], [3.91, 0.06, 25.85], [1.95, 4.09, 25.82], [1.95, 2.78, 27.88], [3.91, 1.38, 27.92], [3.9, 10.76, 29.73], [1.95, 4.46, 29.61], [1.96, 3.64, 6.98], [0.01, 0.52, 7.01], [1.96, 8.28, 8.23], [0.01, 6.93, 8.21], [0.01, 5.53, 10.15], [1.96, 9.68, 10.15], [1.96, 8.3, 12.1], [0.0, 6.91, 12.1], [0.0, 5.53, 14.06], [1.96, 9.68, 14.06], [1.96, 8.3, 16.01], [0.0, 6.91, 16.01], [0.0, 11.06, 17.97], [1.96, 9.68, 17.97], [1.96, 8.3, 19.92], [0.0, 6.91, 19.92], [0.0, 5.53, 21.88], [1.96, 9.68, 21.88], [1.96, 8.3, 23.83], [0.0, 6.91, 23.83], [3.91, 5.47, 25.75], [1.95, 9.75, 25.75], [1.95, 8.28, 27.58], [3.91, 6.92, 27.62], [3.91, 5.87, 29.73], [1.95, 9.35, 29.71], [1.96, 9.17, 6.98], [0.01, 6.05, 7.01], [1.95, 2.96, 53.46], [3.91, 3.95, 52.1], [1.94, 0.75, 52.23], [3.9, 6.5, 51.68], [3.9, 1.04, 50.56], [1.95, 6.27, 50.03], [3.9, 9.62, 50.02], [1.95, 3.74, 49.42], [1.94, 9.38, 48.34], [3.9, 4.05, 47.77], [1.95, 0.8, 47.72], [3.91, 6.54, 47.24], [3.91, 1.01, 46.02], [1.95, 6.33, 45.55], [3.9, 9.58, 45.5], [1.95, 3.83, 45.04], [1.94, 9.37, 43.81], [3.9, 4.05, 43.35], [1.95, 0.8, 43.3], [3.91, 6.54, 42.83], [3.91, 1.01, 41.61], [1.95, 6.33, 41.13], [3.9, 9.58, 41.08], [1.95, 3.83, 40.62], [1.94, 9.37, 39.39], [3.9, 4.05, 38.93], [1.95, 0.8, 38.88], [3.91, 6.54, 38.41], [3.91, 1.01, 37.19], [1.95, 6.33, 36.72], [3.9, 9.63, 36.63], [1.95, 3.8, 36.39], [1.94, 9.11, 34.99], [3.9, 3.52, 34.75], [1.95, 0.46, 33.72], [3.9, 4.91, 32.64], [3.91, 10.81, 32.3], [1.95, 3.4, 31.7], [3.9, 8.47, 32.8], [1.93, 7.43, 31.29]], "largest_force_eV_per_A": 0.032}, "notes_on_the_results": {"warnings": ["Alone, the slab of SiGe has states deep in its gap, as a face that isn't fully reconstructed does. Its bare levels, the dipole and the work may therefore be far from a real surface's, and so may the line-up where the crystals hardly bond.", "The joined cell has rearranged, moving an atom of Se in GeSe by 3.0 Å, and another search could end elsewhere.", "The calculated cell of GeSe differs in shape from its measured one by over 5%, so the fit and the strains may not be the real crystal's."]}, "run_times": ["structure search with the learned potential PET-MAD and D3 (92 atoms): 269 s on 16 vCPUs (AMD EPYC).", "r²SCAN+rVV10 potentials and edges of a bulk crystal in our DFT code, 2 runs (2 to 8 atoms): 3 to 7 s each on 16 vCPUs (AMD EPYC).", "HSE06 band edges of a bulk crystal in our DFT code, 2 runs (2 to 8 atoms): 4 to 10 s each on 16 vCPUs (AMD EPYC).", "r²SCAN+rVV10 relaxation of a slab in our DFT code, 3 runs (40 to 92 atoms): 39 to 124 s each on 16 vCPUs (AMD EPYC, Intel Xeon).", "r²SCAN+rVV10 single point of a slab in our DFT code, 3 runs (40 to 92 atoms): 18 to 61 s each on 16 vCPUs (AMD EPYC)."]}